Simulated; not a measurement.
{"title": "Ligand's substitution by a radical, on TiN(111), with a full layer of NH in the places of the next N: first TiCl₄ binds at N–H and loses Cl as HCl; and in this step the radical NH replaces the grafted group's Cl, which leaves as a radical", "sort": "ligand's substitution by a radical", "process": "Steps of this sort occur in a plasma's half-cycle of atomic layer deposition. These molecules and this surface are one of many combinations that were calculated for comparison, and need not be a working process.", "equation": "N–TiCl₃* + NH → N–TiCl₂(NH)* + Cl", "notation": "A star marks what is bound to the surface. The atoms before a grafted atom count the surface's hydrogens that its ligands have taken, and it may be bonded to more.", "surface": "TiN(111), with a full layer of NH in the places of the next N, carrying the product of N–H* + TiCl₄ → N–TiCl₃* + HCl. Its Ti atom is bonded to one N and two NH of the face's own", "molecules": ["TiCl₄, titanium tetrachloride", "NH, imidogen"], "series": [{"series": "on TiN(111), with a full layer of NH in the places of the next N: first TiL₄ binds at N–H and loses L as HL; and in this step the radical NH replaces the grafted group's L, which leaves as a radical", "what_changes": "the ligand L", "here": "Cl"}, {"series": "on TiN(111), with a full layer of NH in the places of the next N: first TiCl₄ binds at N–H and loses Cl as HCl; and in this step the radical R replaces the grafted group's Cl, which leaves as a radical", "what_changes": "the radical R", "here": "NH"}], "method": {"slab": "The slab was cut from the bulk crystal, with 7 atomic layers, of which 4 are Ti. The lowest 3 are held at the bulk's places. A held layer of O covers its back. The cell has r²SCAN+rVV10's own lattice constants. The full, ordered layer is an idealised ending. For this record DFT relaxed all but the 48 held atoms of the slab's 123 (Ti₄₉N₄₈H₁₁O₁₂Cl₃), in a periodic cell of 10.35 by 10.35 Å at 120° (0.93 nm²) that is 25 Å high.", "dft": "Plane-wave PAW DFT in our DFT code, with a cutoff of 540 eV (around which the plane waves fade out), a 3×3 mesh of k-points shifted from Γ by 0.5 and 0.5 of a step, Gaussian smearing of 0.2 eV and a dipole correction. Each gas is one molecule in a box, at the same cutoff. Structures were converged on r²SCAN+rVV10's own forces, to 0.03 eV/Å unless a doubt says otherwise, by our optimiser, in which a learned potential only chooses the next point. Each energy is then a single point with a search for lower electronic states, magnetic ones included. The values in rev-vdW-DF2 and RPBE are such single points on r²SCAN+rVV10's structures, and not those methods' own minima or saddles. RPBE has no dispersion term, so can put a state that dispersion binds, as it does a large adsorbed molecule, far too high.", "search": "Paths were searched with the potential PET-MAD (PET-MAD-S 1.6, learned from r²SCAN without spin), with D3(BJ) added. From 3 choices of reacting atoms it relaxed 160 poses with the bonds half made, tried to climb from 0 of them to saddles, and drove the bonds from 52 other starts, and found 0 paths. A path, or another reaction altogether, may exist.", "zero_point_terms": "They are harmonic, from the vibrations of 11 atoms at and around the reacting bonds, with all the others held. Each is for r²SCAN+rVV10's own states, and needn't suit a method whose value is between others.", "warnings": "The optimiser's points go through the program's interface for dynamics, which can warn of a trajectory's energy whenever the search jumps to an unrelated structure. A real change of electronic state at a given structure shows against its single point, and is then listed as a doubt."}, "known_errors": ["This sort of step hasn't been checked against measurements. Where 17 of our saddles' energies from the gas were set against experiments, mostly for small molecules on silicon and metals, r²SCAN+rVV10 was off by 0.38 eV on average (70% of their mean size), and too low in 16. On the same structures the error was 0.30 eV (55%) in rev-vdW-DF2, 0.28 eV (51%) in RPBE.", "In 97 random steps of this kind, searched with one potential, a second search with twice the tries found a path more than 0.1 eV lower, or one with no barrier, in 16, where barriers averaged 0.9 eV. Three slower ones hadn't ended, and neither search can find a mechanism that wasn't among its routes.", "On our structures, mostly of non-metals, VASP's single points repeated 133 of r²SCAN+rVV10's barriers to 0.008 eV on average (1% of their mean size), and 159 reaction energies to 0.012 eV (1%). A finer k-mesh moved such values by under 0.01 eV on average (under 1%), and by 0.17 eV at most.", "Energies are electronic ones, extrapolated to no smearing, with no zero-point, thermal or entropy terms and no spin–orbit coupling. They hold for this slab and coverage, and the slab's size wasn't varied for this case."], "reacting_bonds": {"where_the_product's_search_began": "at the grafted Ti", "bonds_to_form": ["Ti120–N124"], "bonds_to_break": ["Ti120–Cl123"]}, "outcome": "No path for this step was found, so the barrier is unknown. One search ended thus: “The search with the potential found no path.” The product is the lowest that a separate search with the potential found, relaxed by DFT.", "values": [{"quantity": "barrier", "definition": "No path was found.", "eV": null}, {"quantity": "reaction energy", "definition": "The energy of the products apart less that of the reactants apart. It's negative where the step releases energy.", "eV": {"r²SCAN+rVV10": -0.18, "rev-vdW-DF2": -0.39, "RPBE": -0.62}, "agreement": "The slab's 2 methods with dispersion agree on the sign, and span 0.21 eV, or 117% of r²SCAN+rVV10's value. RPBE, without dispersion, has the same sign as r²SCAN+rVV10.", "zero_point_term_to_add_eV": {"r²SCAN+rVV10": 0.12}}], "states": {"about": "All of these are r²SCAN+rVV10's, unless a key names another method. An atom's number is its place in the cell, and a bonded neighbour is any atom within about 1.3 times the sum of the covalent radii, which at a saddle can be a mere contact. Stiff vibrations are the harmonic ones above 1300 cm⁻¹, of the atoms around the reacting bonds alone. Atoms' moments are Hirshfeld's. Where a molecule has no bound empty level, its LUMO is a state of its box. A d band's centre is taken from 10 eV below the Fermi level to 5 eV above. The dipole is the whole cell's, and is positive where its positive end is on top.", "in_order": [{"state": "the surface before the step", "is": "a minimum", "lengths_Å": {"Ti120–Cl123": 2.31}, "stiff_vibrations_per_cm": [3395, 3400], "bonded_neighbours_Å": {"Ti120": "N101 1.95, N95 2.21, N102 2.21, Cl123 2.31, Cl122 2.31, Cl121 2.43", "Cl123": "Ti120 2.31"}, "bader_charges_e": {"Ti120": 2.08, "Cl123": -0.61}, "work_function_eV": 5.4, "d_band_centres_from_the_fermi_level_eV": {"Ti120": 0.44}, "dipole_e_Å": 0.26}, {"state": "the arriving gas", "is": "a molecule of NH", "stiff_vibrations_per_cm": [3262], "bonded_neighbours_Å": {"N124": "H125 1.04"}, "bader_charges_e": {"N124": -0.32}, "moments_muB": {"molecule": 2.0, "N124": 1.89, "H125": 0.11}, "homo_lumo_gap_eV": {"r²SCAN+rVV10": 5.11}}, {"state": "the surface after the step", "is": "a minimum", "lengths_Å": {"Ti120–N124": 1.72}, "stiff_vibrations_per_cm": [3424, 3434, 3543], "bonded_neighbours_Å": {"Ti120": "N124 1.72, N101 1.97, Cl121 2.30, Cl122 2.30", "N124": "H125 1.01, Ti120 1.72"}, "bader_charges_e": {"Ti120": 2.01, "N124": -1.25}, "work_function_eV": 4.8, "dipole_e_Å": 0.57, "other_bonds_since_the_reactants": "N95–Ti120 and N102–Ti120 parted"}, {"state": "the leaving gas", "is": "an atom of Cl", "bonded_neighbours_Å": {"Cl123": "none"}, "bader_charges_e": {"Cl123": 0.0}, "moments_muB": {"molecule": 1.0, "Cl123": 1.0}}]}, "structures": {"about": "Positions in Å of the reacting groups and the atoms that hold them, with the vacuum along +z. The slab is periodic in its plane, so two bonded atoms may be printed a cell apart. The minima and saddles are r²SCAN+rVV10's.", "the surface before the step": "N95 2.67 4.45 15.44; N101 5.14 3.05 15.38; N102 5.16 5.89 15.44; Ti120 4.44 4.25 16.75; Cl121 3.42 6.03 18.04; Cl122 6.33 4.36 18.07; Cl123 3.41 2.67 18.07", "the surface after the step": "N95 2.58 4.49 15.34; N101 5.17 2.98 15.39; N102 5.17 5.98 15.34; Ti120 5.14 2.93 17.37; Cl121 4.08 4.75 18.27; Cl122 7.26 2.92 18.27; N124 4.32 1.50 17.83; H125 3.96 0.88 18.55"}, "run_times": ["search for the lowest product with the learned potential PET-MAD and D3(BJ), 2 runs (125 atoms): 364 to 377 s each on 16 vCPUs (AMD EPYC).", "first guesses at the step's saddles with the learned potential PET-MAD and D3(BJ) (125 atoms): 300 s on 16 vCPUs (AMD EPYC).", "relaxations with a learned potential, and not DFT (123 atoms): 34 s on one shared H100.", "checks of the proposed structures with the learned potential PET-MAD and D3(BJ) (125 atoms): 24 s on 8 vCPUs (AMD EPYC).", "r²SCAN+rVV10 relaxation in our DFT code, with the learned potential PET-MAD choosing the steps, 7 runs (120 to 123 atoms): 93 to 193 s each on 16 vCPUs (AMD EPYC, Intel Xeon).", "r²SCAN+rVV10 single point in our DFT code, with a search for lower electronic states, 7 runs (120 to 123 atoms): 451 to 894 s each on 16 vCPUs (AMD EPYC, Intel Xeon).", "r²SCAN+rVV10 relaxation of a molecule in our DFT code, with the learned potential PET-MAD choosing the steps, 3 runs (1 to 5 atoms): 19 to 76 s each on 8 vCPUs (AMD EPYC, Intel Xeon).", "r²SCAN+rVV10 single point of a molecule in our DFT code, with a search for lower electronic states, 3 runs (1 to 5 atoms): 27 to 132 s each on 8 vCPUs (AMD EPYC, Intel Xeon).", "search for the step's paths with the learned potential PET-MAD and D3(BJ) (125 atoms): 8,346 s on 16 vCPUs (AMD EPYC).", "r²SCAN+rVV10 relaxation in our DFT code, with the learned potential PET-MAD choosing the steps, 6 runs (124 atoms): 379 to 1,306 s each on 32 vCPUs (AMD EPYC, Intel Xeon).", "r²SCAN+rVV10 single point in our DFT code, with a search for lower electronic states, 6 runs (124 atoms): 255 to 932 s each on 32 vCPUs (AMD EPYC, Intel Xeon).", "rev-vdW-DF2 single point of a molecule in our DFT code, with a search for lower electronic states, 2 runs (1 to 2 atoms): 54 to 61 s each on 8 vCPUs (AMD EPYC, Intel Xeon).", "RPBE single point of a molecule in our DFT code, with a search for lower electronic states, 2 runs (1 to 2 atoms): 25 to 59 s each on 8 vCPUs (AMD EPYC, Intel Xeon).", "rev-vdW-DF2 single point in our DFT code, with a search for lower electronic states, 4 runs (123 to 124 atoms): 443 to 963 s each on 16 vCPUs (AMD EPYC, AMD EPYC 9755, Intel Xeon, Intel Xeon 6975P-C).", "RPBE single point in our DFT code, with a search for lower electronic states, 4 runs (123 to 124 atoms): 364 to 1,220 s each on 16 vCPUs (AMD EPYC, AMD EPYC 9755, Intel Xeon).", "r²SCAN+rVV10 force constants by finite differences in our DFT code, 4 runs (123 to 124 atoms): 1,526 to 3,101 s each on 16 vCPUs (AMD EPYC, AMD EPYC 9755, Intel Xeon, Intel Xeon 6975P-C).", "r²SCAN+rVV10 force constants by finite differences in our DFT code, 2 runs (1 to 2 atoms): 90 to 153 s each on 8 vCPUs (AMD EPYC, Intel Xeon).", "r²SCAN+rVV10 search for saddles and their ends in our DFT code, with the learned potential PET-MAD choosing the steps (125 atoms): 37,385 s on 32 vCPUs (AMD EPYC)."]}